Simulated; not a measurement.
{"formula": "Mo3Cr", "space_group": "Cmmm", "property": "electric field gradients and quadrupole couplings", "method": {"name": "r²SCAN", "program": "dft", "known_error": "In our tests on 74 crystals, none a known magnet or with a U, 83 quadrupole couplings lay typically 10% from the measured ones, but small ones can be far off, and in four salts with nearly degenerate d orbitals Fe's Mössbauer splittings were mostly 1.6 to 3 times too large."}, "notes": ["The gradients are for atoms at rest. Vzz is the tensor's principal value of largest size. A coupling is the size of eQVzz/h, for the isotope's tabulated quadrupole moment Q (Stone, IAEA, INDC(NDS)-0833, 2021). A site's number counts its element's sites in the structure's order.", "The gradients are those of the magnetic state, whose order, uneven filling of the orbitals or slight distortion can give a site a gradient or an asymmetry that the structure's symmetry forbids. Where it makes a site's atoms differ, the largest is given. An NQR line leaves out the hyperfine field of that order, which would split it.", "The remaining notes are on the crystal's structure and ground state.", "r²SCAN puts the magnetic metals Cr, Fe and Co too low in energy beside many of their compounds, so one that has been made can seem unstable, most of all where that element is among its competing phases.", "r²SCAN can give a metal moments that are too large, or that the real one lacks, and can choose the wrong order."], "caution": "Some of these results are doubtful; see the notes after them.", "values": {"sites": {"Mo1": {"Vzz_1e21_V_per_m2": 1.18, "asymmetry": 0.57, "isotope": "95Mo", "quadrupole_coupling_size_MHz": 0.627, "highest_NQR_line_MHz": 0.178}, "Mo2": {"Vzz_1e21_V_per_m2": 1.38, "asymmetry": 0.88, "isotope": "95Mo", "quadrupole_coupling_size_MHz": 0.733, "highest_NQR_line_MHz": 0.198}, "Cr": {"Vzz_1e21_V_per_m2": 2.05, "asymmetry": 0.39, "Vzz_axis": "along a", "isotope": "53Cr", "quadrupole_coupling_size_MHz": 7.42, "highest_NQR_line_MHz": 3.81}}}, "structure": {"cell": {"a": 3.121, "b": 4.39, "c": 8.778}, "sites": [["Mo", "2a", 0, 0, 0], ["Mo", "4l", 0, 0.5, 0.2552], ["Cr", "2d", 0, 0, 0.5]], "relaxed_in": "r²SCAN", "starting_structure": "a calculated one from the Alexandria database"}, "ground_state": {"method": "r²SCAN", "program": "dft", "energy_above_hull_meV_per_atom": 82, "magnetic_order": "antiferromagnetic"}, "notes_on_the_results": {"notes": ["By Löwdin's projections, Cr's d orbitals hold 5.01 electrons, and dxy + dx²−y² − (dxz + dyz)/2 − dz² is +0.04, with z along the axis of Vzz. These counts move charge from anions to cations, so they compare only between sites with like neighbours, and to about 0.03 electron. A positive imbalance makes Vzz more positive, but uneven p orbitals, which aren't counted, often outweigh it.", "At Mo1 and Mo2, a coarser mesh of k-points may change the gradient by up to a quarter, or by 0.04 × 10²¹ V/m² where it is small.", "Where the asymmetry is near 1, Vzz's sign and axis say little."]}, "run_times": {"this_property": ["r²SCAN single point with electric field gradients, 2 runs (8 atoms, spin-polarised): 40 s (1,500 k-points) and 99 s (3,276 k-points) on 16 vCPUs (Intel Xeon).", "r²SCAN single point (8 atoms, 704 k-points, spin-polarised): 26 s on 16 vCPUs (Intel Xeon).", "Together these used 44 vCPU-minutes."]}}